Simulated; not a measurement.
{"series": "Core levels of the products of the adsorption of GaEt3 on the Cl-ended (100) faces of Si and Ge", "what_changes": "the share of Ge", "about": "These values are gathered from the members' own records, and the series may have further members that aren't given here. A pair of members is compared in the methods that have both. The methods disagree on it if two put it in opposite orders, each by more than any stated margin, and it's otherwise too close to tell if one is within that margin. Signs are counted likewise. A percentage is null where the mean size is within the margin. Agreement between methods doesn't show that they're right.", "quantities": [{"quantity": "Ga 2p3/2 binding energy from the clean face's vacuum level, in eV", "methods_and_checks": ["Plane-wave PAW DFT in VASP 6.6.1, as the difference of total energies with and without a core hole, corrected on a surface for the hole's periodic images. Each functional takes the same structure, which r²SCAN+rVV10 in our DFT code relaxed, mostly from a learned potential's proposal. Each element's binding energies are tied to one measured line, so the functionals' agreement on their size shows little, and it's their changes between members that test them. The runs have a frozen core, and on our test molecules r²SCAN's 2p shifts of Al, Si, P and S were on average 6 to 7% larger than all-electron PySCF's, by up to 0.6 eV, and some metals' were off by as large a share or more. A small shift whose initial- and final-state parts nearly cancel can be off by a larger one. A member with unlike atoms of an element gives the sort that its note names. Unless the quantity names an element, that atom can be of another element from one member to the next, as the one that binds comes first. Outside metals each face has its own zero, its vacuum level, so a change of binding energy between faces includes that of their potentials, and spectra wouldn't show it as it stands. Members can differ in their site and coverage, and their own records have the known errors."], "members": [{"member": "Si(100)-(2×1), with one Cl on each dimer atom", "note": "2p3/2 of Ga in C4H10Ga, bonded to 2 C, and to Cl of the surface; its sort is unchecked against measurements", "r²SCAN": 1122.62, "HSE06": 1122.68, "PBEsol": 1122.44}, {"member": "Si₀.₅Ge₀.₅(100)-(2×1), with one Cl on each dimer atom", "note": "2p3/2 of Ga in C4H10Ga, bonded to 2 C, and to 2 Cl of the surface; its sort is unchecked against measurements", "r²SCAN": 1122.81, "HSE06": 1122.87, "PBEsol": 1122.6}], "agreement": {"margin": 0.1, "all methods": {"on_each_member's_sign": {"agree": 2, "disagree": 0}, "on_each_pair's_order": {"agree": 1, "disagree": 0}}, "HSE06 against r²SCAN": {"on_each_member's_sign": {"agree": 2, "disagree": 0}, "on_each_pair's_order": {"agree": 1, "disagree": 0}, "mean_difference": 0.06, "mean_absolute_difference_as_percent_of_the_mean_size": 0.0, "mean_absolute_difference_in_changes_between_members_as_percent_of_their_mean_size": 0.0}, "PBEsol against r²SCAN": {"on_each_member's_sign": {"agree": 2, "disagree": 0}, "on_each_pair's_order": {"agree": 1, "disagree": 0}, "mean_difference": -0.195, "mean_absolute_difference_as_percent_of_the_mean_size": 0.0, "mean_absolute_difference_in_changes_between_members_as_percent_of_their_mean_size": 15.8}}}, {"quantity": "shift from free GaEt3's Ga bonded to 3 C, in eV", "methods_and_checks": ["Plane-wave PAW DFT in VASP 6.6.1, as the difference of total energies with and without a core hole, corrected on a surface for the hole's periodic images. Each functional takes the same structure, which r²SCAN+rVV10 in our DFT code relaxed, mostly from a learned potential's proposal. Each element's binding energies are tied to one measured line, so the functionals' agreement on their size shows little, and it's their changes between members that test them. The runs have a frozen core, and on our test molecules r²SCAN's 2p shifts of Al, Si, P and S were on average 6 to 7% larger than all-electron PySCF's, by up to 0.6 eV, and some metals' were off by as large a share or more. A small shift whose initial- and final-state parts nearly cancel can be off by a larger one. A member with unlike atoms of an element gives the sort that its note names. Unless the quantity names an element, that atom can be of another element from one member to the next, as the one that binds comes first. Outside metals each face has its own zero, its vacuum level, so a change of binding energy between faces includes that of their potentials, and spectra wouldn't show it as it stands. Members can differ in their site and coverage, and their own records have the known errors."], "members": [{"member": "Si(100)-(2×1), with one Cl on each dimer atom", "note": "2p3/2 of Ga in C4H10Ga, bonded to 2 C, and to Cl of the surface; counted from free GaEt3's Ga bonded to 3 C; its sort is unchecked against measurements", "r²SCAN": -0.14, "HSE06": -0.09, "PBEsol": -0.22}, {"member": "Si₀.₅Ge₀.₅(100)-(2×1), with one Cl on each dimer atom", "note": "2p3/2 of Ga in C4H10Ga, bonded to 2 C, and to 2 Cl of the surface; counted from free GaEt3's Ga bonded to 3 C; its sort is unchecked against measurements", "r²SCAN": 0.05, "HSE06": 0.1, "PBEsol": -0.06}], "agreement": {"margin": 0.1, "all methods": {"on_each_member's_sign": {"agree": 0, "disagree": 0, "too_close_to_tell": 2}, "on_each_pair's_order": {"agree": 1, "disagree": 0}}, "HSE06 against r²SCAN": {"on_each_member's_sign": {"agree": 0, "disagree": 0, "too_close_to_tell": 2}, "on_each_pair's_order": {"agree": 1, "disagree": 0}, "mean_difference": 0.05, "mean_absolute_difference_as_percent_of_the_mean_size": null, "mean_absolute_difference_in_changes_between_members_as_percent_of_their_mean_size": 0.0}, "PBEsol against r²SCAN": {"on_each_member's_sign": {"agree": 1, "disagree": 0, "too_close_to_tell": 1}, "on_each_pair's_order": {"agree": 1, "disagree": 0}, "mean_difference": -0.095, "mean_absolute_difference_as_percent_of_the_mean_size": null, "mean_absolute_difference_in_changes_between_members_as_percent_of_their_mean_size": 15.8}}}, {"quantity": "C 1s binding energy from the clean face's vacuum level, in eV", "methods_and_checks": ["Plane-wave PAW DFT in VASP 6.6.1, as the difference of total energies with and without a core hole, corrected on a surface for the hole's periodic images. Each functional takes the same structure, which r²SCAN+rVV10 in our DFT code relaxed, mostly from a learned potential's proposal. Each element's binding energies are tied to one measured line, so the functionals' agreement on their size shows little, and it's their changes between members that test them. The runs have a frozen core, and on our test molecules r²SCAN's 2p shifts of Al, Si, P and S were on average 6 to 7% larger than all-electron PySCF's, by up to 0.6 eV, and some metals' were off by as large a share or more. A small shift whose initial- and final-state parts nearly cancel can be off by a larger one. A member with unlike atoms of an element gives the sort that its note names. Unless the quantity names an element, that atom can be of another element from one member to the next, as the one that binds comes first. Outside metals each face has its own zero, its vacuum level, so a change of binding energy between faces includes that of their potentials, and spectra wouldn't show it as it stands. Members can differ in their site and coverage, and their own records have the known errors."], "members": [{"member": "Si(100)-(2×1), with one Cl on each dimer atom", "note": "1s of C in C2H5, bonded to 2 H and C, and to Si of the surface; its sort is unchecked against measurements", "r²SCAN": 289.18, "HSE06": 289.24, "PBEsol": 289.21}, {"member": "Si₀.₅Ge₀.₅(100)-(2×1), with one Cl on each dimer atom", "note": "1s of C in C2H5, bonded to 2 H and C, and to Ge of the surface; its sort is unchecked against measurements", "r²SCAN": 289.46, "HSE06": 289.52, "PBEsol": 289.47}], "agreement": {"margin": 0.1, "all methods": {"on_each_member's_sign": {"agree": 2, "disagree": 0}, "on_each_pair's_order": {"agree": 1, "disagree": 0}}, "HSE06 against r²SCAN": {"on_each_member's_sign": {"agree": 2, "disagree": 0}, "on_each_pair's_order": {"agree": 1, "disagree": 0}, "mean_difference": 0.06, "mean_absolute_difference_as_percent_of_the_mean_size": 0.0, "mean_absolute_difference_in_changes_between_members_as_percent_of_their_mean_size": 0.0}, "PBEsol against r²SCAN": {"on_each_member's_sign": {"agree": 2, "disagree": 0}, "on_each_pair's_order": {"agree": 1, "disagree": 0}, "mean_difference": 0.02, "mean_absolute_difference_as_percent_of_the_mean_size": 0.0, "mean_absolute_difference_in_changes_between_members_as_percent_of_their_mean_size": 7.1}}}, {"quantity": "shift from free GaEt3's C bonded to 2 H, C and Ga, in eV", "methods_and_checks": ["Plane-wave PAW DFT in VASP 6.6.1, as the difference of total energies with and without a core hole, corrected on a surface for the hole's periodic images. Each functional takes the same structure, which r²SCAN+rVV10 in our DFT code relaxed, mostly from a learned potential's proposal. Each element's binding energies are tied to one measured line, so the functionals' agreement on their size shows little, and it's their changes between members that test them. The runs have a frozen core, and on our test molecules r²SCAN's 2p shifts of Al, Si, P and S were on average 6 to 7% larger than all-electron PySCF's, by up to 0.6 eV, and some metals' were off by as large a share or more. A small shift whose initial- and final-state parts nearly cancel can be off by a larger one. A member with unlike atoms of an element gives the sort that its note names. Unless the quantity names an element, that atom can be of another element from one member to the next, as the one that binds comes first. Outside metals each face has its own zero, its vacuum level, so a change of binding energy between faces includes that of their potentials, and spectra wouldn't show it as it stands. Members can differ in their site and coverage, and their own records have the known errors."], "members": [{"member": "Si(100)-(2×1), with one Cl on each dimer atom", "note": "1s of C in C2H5, bonded to 2 H and C, and to Si of the surface; counted from free GaEt3's C bonded to 2 H, C and Ga; its sort is unchecked against measurements", "r²SCAN": -0.3, "HSE06": -0.28, "PBEsol": -0.4}, {"member": "Si₀.₅Ge₀.₅(100)-(2×1), with one Cl on each dimer atom", "note": "1s of C in C2H5, bonded to 2 H and C, and to Ge of the surface; counted from free GaEt3's C bonded to 2 H, C and Ga; its sort is unchecked against measurements", "r²SCAN": -0.02, "HSE06": 0.01, "PBEsol": -0.14}], "agreement": {"margin": 0.1, "all methods": {"on_each_member's_sign": {"agree": 1, "disagree": 0, "too_close_to_tell": 1}, "on_each_pair's_order": {"agree": 1, "disagree": 0}}, "HSE06 against r²SCAN": {"on_each_member's_sign": {"agree": 1, "disagree": 0, "too_close_to_tell": 1}, "on_each_pair's_order": {"agree": 1, "disagree": 0}, "mean_difference": 0.025, "mean_absolute_difference_as_percent_of_the_mean_size": 15.6, "mean_absolute_difference_in_changes_between_members_as_percent_of_their_mean_size": 3.6}, "PBEsol against r²SCAN": {"on_each_member's_sign": {"agree": 1, "disagree": 0, "too_close_to_tell": 1}, "on_each_pair's_order": {"agree": 1, "disagree": 0}, "mean_difference": -0.11, "mean_absolute_difference_as_percent_of_the_mean_size": 68.8, "mean_absolute_difference_in_changes_between_members_as_percent_of_their_mean_size": 7.1}}}, {"quantity": "shift from free GaEt3's C bonded to 3 H and C, in eV", "methods_and_checks": ["Plane-wave PAW DFT in VASP 6.6.1, as the difference of total energies with and without a core hole, corrected on a surface for the hole's periodic images. Each functional takes the same structure, which r²SCAN+rVV10 in our DFT code relaxed, mostly from a learned potential's proposal. Each element's binding energies are tied to one measured line, so the functionals' agreement on their size shows little, and it's their changes between members that test them. The runs have a frozen core, and on our test molecules r²SCAN's 2p shifts of Al, Si, P and S were on average 6 to 7% larger than all-electron PySCF's, by up to 0.6 eV, and some metals' were off by as large a share or more. A small shift whose initial- and final-state parts nearly cancel can be off by a larger one. A member with unlike atoms of an element gives the sort that its note names. Unless the quantity names an element, that atom can be of another element from one member to the next, as the one that binds comes first. Outside metals each face has its own zero, its vacuum level, so a change of binding energy between faces includes that of their potentials, and spectra wouldn't show it as it stands. Members can differ in their site and coverage, and their own records have the known errors."], "members": [{"member": "Si(100)-(2×1), with one Cl on each dimer atom", "note": "1s of C in C2H5, bonded to 3 H and C; counted from free GaEt3's C bonded to 3 H and C; its sort is unchecked against measurements", "r²SCAN": -0.7, "HSE06": -0.69, "PBEsol": -0.79}, {"member": "Si₀.₅Ge₀.₅(100)-(2×1), with one Cl on each dimer atom", "note": "1s of C in C2H5, bonded to 3 H and C; counted from free GaEt3's C bonded to 3 H and C; its sort is unchecked against measurements", "r²SCAN": -0.55, "HSE06": -0.54, "PBEsol": -0.64}], "agreement": {"margin": 0.1, "all methods": {"on_each_member's_sign": {"agree": 2, "disagree": 0}, "on_each_pair's_order": {"agree": 1, "disagree": 0}}, "HSE06 against r²SCAN": {"on_each_member's_sign": {"agree": 2, "disagree": 0}, "on_each_pair's_order": {"agree": 1, "disagree": 0}, "mean_difference": 0.01, "mean_absolute_difference_as_percent_of_the_mean_size": 1.6, "mean_absolute_difference_in_changes_between_members_as_percent_of_their_mean_size": 0.0}, "PBEsol against r²SCAN": {"on_each_member's_sign": {"agree": 2, "disagree": 0}, "on_each_pair's_order": {"agree": 1, "disagree": 0}, "mean_difference": -0.09, "mean_absolute_difference_as_percent_of_the_mean_size": 14.4, "mean_absolute_difference_in_changes_between_members_as_percent_of_their_mean_size": 0.0}}}, {"quantity": "shift from the substrate's own line, of a surface atom that the species has changed, in eV", "methods_and_checks": ["Plane-wave PAW DFT in VASP 6.6.1, as the difference of total energies with and without a core hole, corrected on a surface for the hole's periodic images. Each functional takes the same structure, which r²SCAN+rVV10 in our DFT code relaxed, mostly from a learned potential's proposal. Each element's binding energies are tied to one measured line, so the functionals' agreement on their size shows little, and it's their changes between members that test them. The runs have a frozen core, and on our test molecules r²SCAN's 2p shifts of Al, Si, P and S were on average 6 to 7% larger than all-electron PySCF's, by up to 0.6 eV, and some metals' were off by as large a share or more. A small shift whose initial- and final-state parts nearly cancel can be off by a larger one. A member with unlike atoms of an element gives the sort that its note names. Unless the quantity names an element, that atom can be of another element from one member to the next, as the one that binds comes first. Outside metals each face has its own zero, its vacuum level, so a change of binding energy between faces includes that of their potentials, and spectra wouldn't show it as it stands. Members can differ in their site and coverage, and their own records have the known errors."], "members": [{"member": "Si(100)-(2×1), with one Cl on each dimer atom", "note": "2p3/2 of surface Si bonded to 3 Si, and to C of the species; its sort is unchecked against measurements", "r²SCAN": 0.02, "HSE06": 0.01, "PBEsol": 0.0}, {"member": "Si₀.₅Ge₀.₅(100)-(2×1), with one Cl on each dimer atom", "note": "3d5/2 of surface Ge bonded to 3 Si, and to C of the species; its sort is unchecked against measurements", "r²SCAN": 0.02, "HSE06": 0.02, "PBEsol": 0.02}], "agreement": {"margin": 0.1, "all methods": {"on_each_member's_sign": {"agree": 0, "disagree": 0, "too_close_to_tell": 2}, "on_each_pair's_order": {"agree": 0, "disagree": 0, "too_close_to_tell": 1}}, "HSE06 against r²SCAN": {"on_each_member's_sign": {"agree": 0, "disagree": 0, "too_close_to_tell": 2}, "on_each_pair's_order": {"agree": 0, "disagree": 0, "too_close_to_tell": 1}, "mean_difference": -0.005, "mean_absolute_difference_as_percent_of_the_mean_size": null, "mean_absolute_difference_in_changes_between_members_as_percent_of_their_mean_size": null}, "PBEsol against r²SCAN": {"on_each_member's_sign": {"agree": 0, "disagree": 0, "too_close_to_tell": 2}, "on_each_pair's_order": {"agree": 0, "disagree": 0, "too_close_to_tell": 1}, "mean_difference": -0.01, "mean_absolute_difference_as_percent_of_the_mean_size": null, "mean_absolute_difference_in_changes_between_members_as_percent_of_their_mean_size": null}}}]}